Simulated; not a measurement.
{"formula": "GaO", "space_group": "P4_12_12", "property": "point defect", "of": {"defect": "Cl on O's site"}, "method": {"name": "r²SCAN supercell at one k-point, searched from several starting structures in PBEsol, relaxed in VASP, given its energies by single points in our DFT code, corrected for its size, and set against HSE06's band edges", "program": "VASP 6.6.1 for the supercells' structures, with our DFT code for their energies, our DFT code for the band edges and the permittivity, and pydefect 0.10.1 for the correction", "known_error": "Twenty donors' levels were 0.15 eV from measured ones on average, but the seven deeper than 0.1 eV were 0.4 off and the worst 1.4; formation energies were 0.5 eV off for Schottky and Frenkel pairs, nearly all in halides, and a like calculation of neutral oxygen vacancies was 0.8 eV off. All those tests but the oxygen vacancies' had VASP's energies for the supercells, and not our DFT code's. The cells weren't relaxed again in our DFT code, which would usually change the energies only slightly. A capture's relaxation and emission peak are more sensitive to that."}, "notes": ["Charges from +1 to −1 were calculated, in a supercell of 64 atoms whose images lie 10.7 Å apart. There, at one mean-value k-point, away from Γ, VASP relaxed twelve defect structures with PBEsol, and then, with r²SCAN, the best at each charge that the defect held. A relaxation stops, often at its first step in the second functional, once it is predicted to gain under 4 meV more in the first or 8 meV in the second, and that gain is counted. One that runs out of steps may have up to 50 meV left. The size correction (after Kumagai and Oba) uses a static permittivity of 6.7 to 7.2 by axis.", "The remaining notes are on the crystal's structure and ground state.", "The crystal lies 61 meV per atom above another structure of this formula, one from our own calculations in space group Pbca.", "The gap in r²SCAN is typically 20 to 30% too narrow, by our tests."], "caution": "Some of these results are doubtful; see the notes after them.", "values": {"host_band_gap_eV": 4.86, "stable_charges": [1, -1], "transition_levels": [{"charges": "+1/-1", "above_valence_band_eV": 3.15, "below_conduction_band_eV": 1.71}], "formation_energy_with_fermi_level_at_valence_band_top_eV": {"+1": -1.28, "0": 2.27, "-1": 5.03}, "formation_energy_with_fermi_level_in_mid_gap_eV": 1.15, "growth_for_these_energies": {"favours_the_defect": "most", "chemical_potentials_from_elements_at_0_K_eV": {"Cl": -1.82, "O": -3.48}, "in_equilibrium_with": ["the phases into which the crystal would decompose, in its place", "elemental Ga", "solid Ga₂O₃ from the Materials Project", "solid GaCl₂ (structure by analogy)"]}, "capture_of_a_carrier": {"charge_before": -1, "captures": "hole", "zero_phonon_line_eV": 2.76, "relaxation_energy_eV": 0.97, "mean_phonon_energy_meV": 37, "huang_rhys_factor": 26.4, "classical_barrier_to_nonradiative_capture_eV": 0.82, "emission_peak_if_radiative_eV": 1.78, "emission_width_at_300_K_eV": 0.57}}, "structure": {"cell": {"a": 5.351, "c": 8.961}, "sites": [["Ga", "8b", 0.0532, 0.1641, 0.1523], ["O", "8b", 0.0587, 0.7375, 0.4604]], "relaxed_in": "r²SCAN", "starting_structure": "a calculated one from the Alexandria database"}, "ground_state": {"method": "r²SCAN", "program": "our DFT code", "energy_above_hull_meV_per_atom": 61, "magnetic_order": "none"}, "notes_on_the_results": {"notes": ["Aligned by the mean electrostatic potential, HSE06's valence-band top lies 0.42 eV below r²SCAN's, and its conduction-band bottom 0.36 eV above r²SCAN's, whose gap is 4.08 eV with the supercell's settings. Unless it is said below, a deep level stays put while those edges move, so its depth changes by that edge's shift.", "The formation energies and levels are from single points in our DFT code with r²SCAN, at the same k-point, on the structures that VASP relaxed: the perfect cell's and the defect's at charges of +1, 0 and −1. The elements' energies are our DFT code's too, as the chemical potentials are. The structures, the spins, the orbitals that decide which states count and the relaxation that follows a capture are VASP's. So are r²SCAN's own gap and band edges above, and the energy by which the perfect crystal traps a carrier, which therefore compares only roughly with the energies here.", "The level (+1/−1) takes more than one electron at once (negative U), and there the charge 0 lies 0.40 eV higher.", "At a charge of +1, it has 3 Ga at 2.36 to 2.48 Å and 1 O at 2.85 Å, where O had 3 Ga at 1.86 to 1.92 Å and 1 O at 2.53 Å, and lies 0.5 Å off the site. At a charge of −1, it has 3 Ga at 2.36 to 2.81 Å and 2 O at 2.77 Å, where O had 3 Ga at 1.86 to 1.92 Å and 1 O at 2.91 Å (of which 1 Ga is now 3.26 Å away), and lies 2.1 Å off the site, and one O atom has moved 0.9 Å away from the defect's site.", "These energies put the crystal 31 meV per atom above its competing phases of other formulas, so it is taken as level with them, which narrows the chemical potentials' range or fixes them.", "At a charge of −1 the defect can capture a hole from the valence-band top, which frees 2.76 eV. The atoms then move, by 7.1 amu^½ Å in mass-weighted distance, and give 0.97 eV to phonons, so the emission peaks at 1.78 eV. Of that relaxation, 0.21 eV is the correction for the cell's size, mostly for the ions' polarisation beyond it. The motion and its forces are only those within the cell. By the forces that set off that motion, the phonons' mean energy is 37 meV, and so the Huang–Rhys factor is 26. That makes the band 0.45 eV wide at half its height in the cold, and 0.57 eV at 300 K. The two states' parabolas cross 0.82 eV up, which is the classical barrier to capture without light. Any error in HSE06's gap passes into these energies. This capture is at the level (0/−1), 2.76 eV above the valence-band top and 2.11 eV below the conduction-band bottom. That isn't among the levels above, since the state at a charge of 0 misses being stable by 0.40 eV where it comes nearest. In that state, with one unpaired electron and 57% of the atoms' spin on two Ga, it has 2 Ga at 2.39 Å and 2 O at 2.82 to 2.87 Å, where O had 3 Ga at 1.86 to 1.92 Å and 1 O at 2.91 Å (of which 1 Ga is now 3.00 Å away), and lies 1.5 Å off the site. Stiff modes rule the phonons' mean energy, so the Huang–Rhys factor is a lower bound. The hole is taken from its band's edge, though by this method it first traps itself in this crystal, by 0.51 eV, which would lower the zero-phonon line by as much. In our tests in GaN, this method's emission peaks were 0.15 to 0.9 eV too low.", "Cl₂ and O₂ are taken as no richer than at 1000 K and 1 bar, and all else is at 0 K. With the Fermi level less than 1.28 eV above the valence-band top its energy is below zero, so it would form until it had pushed the Fermi level back. The supercell's shape and volume were held, and the strain around this Cl reaches its images, so the formation energies may be too high or too low.", "At a charge of −1 it has moved so far that it is really an interstitial beside a vacancy. Only the nearest neighbours are listed, so longer bonds may be left out. HSE06 often makes so wide a gap too narrow, by a few tenths of an eV or, in the widest, by over 2 eV, so levels may lie further from one edge or both than is given, and one just inside the true gap may be missed. The edges' error also passes into the formation energies of charged states, and of those with a shallow or localised carrier."]}, "run_times": {"this_property": ["Our DFT code, r²SCAN single point (16 atoms, 36 k-points): 9 s on 4 vCPUs (Intel Xeon).", "Our DFT code, HSE06 single point with band energies (16 atoms, 32 k-points, bands at 2 k-points): 55 s on 16 vCPUs (Intel Xeon).", "Our DFT code, r²SCAN single point with band energies (16 atoms, 72 k-points, bands at 4 k-points): 16 s on 4 vCPUs (Intel Xeon).", "Our DFT code, r²SCAN DFPT Γ-point phonons, permittivity and Born charges with their ground state (16 atoms, 36 k-points, further k-points of its own for the field's response): 52 s on 16 vCPUs (AMD EPYC).", "pydefect, finite-size charge corrections, 12 runs: 2 to 3 s each on 4 vCPUs (AMD EPYC), summing to 25 s.", "Our DFT code, r²SCAN single point, 4 runs (64 atoms, 1 k-point): from 36 s (charged cell) to 83 s (spin-polarised) on 4 vCPUs (Intel Xeon), summing to 3.5 min.", "Its runs, timed or not, include those on the perfect crystal, and any on an element, but not those behind its hull of competing phases."]}}